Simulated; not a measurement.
{"material": "amorphous Ta₄₇Ti₃₅La₁₈ oxide", "family": "optical oxide films and glasses", "design": {"base": "Ta", "second": "Ti", "second_percent": 35, "third": "La", "third_percent": 18, "fourth": null, "fourth_percent": 0}, "nominal_atomic_percent": {"La": 5.72, "O": 68.2, "Ta": 14.94, "Ti": 11.13}, "method": "One cell of this glass, which learned potentials quenched from the melt and DFT then relaxed. One cell's values scatter about the glass's. Springs kept the hot anions from pairing. So fast a quench leaves more disorder than a real glass has, and the composition may really crystallise or unmix. VASP then calculated the cells in r²SCAN+rVV10 at one k-point, without spin. A cell counts as relaxed if no force is over 0.15 eV/Å. A learned potential proposes how the ions follow a strain or a field, and directions in which it slides are pinned. That can leave one cell's modulus a fifth too high. The moduli are Voigt's averages, an upper bound. Neighbours are counted within 1.32 times the cation's usual distance to its three nearest anions, and their means are over the cations. The mean bond length averages each kind of bond's median. The formation energy is from the elements' crystals and molecules, whose runs had their own cutoff and k-meshes, with no correction. The electrons' responses are plain r²SCAN's. The spectrum is of independent electrons on a finer mesh, with the empty bands raised by HSE06's shift. Tauc's line is fitted where α is 30,000 to 200,000 per cm, and no gap is given where it ends well below the cells' lowest transitions. The index is at 633 nm, from ε∞ in a finite field, with that spectrum's dispersion.", "check_against_measurements": {"summary": "Against measurements on dense films and bulk glasses of oxides and oxynitrides, this method's mean error, and its root-mean-square error in a change, were: density 1% low and 5% (45 cases); Young's modulus 18% low and 21% (29 cases); index 1% high and 3% (34 cases); dielectric constant κ 3% low and 37% (76 cases); Tauc gap 13% low and 23% (31 cases, and 1 with no value). Over amorphous materials of all sorts, they were 1% high and 2% for 50 bond lengths, and 1% high and 13% for 53 coordination numbers. No formation energy or thermal conductivity was compared.", "properties": {"density": {"bar": "met", "least_change_taken_as_resolved": "12%"}, "Young's modulus": {"bar": "missed, with an error in a change of 21% (23% among films), against a bar of 11% and 64% for predicting no change", "least_change_taken_as_resolved": "26%"}, "refractive index": {"bar": "missed, with an error in a change of 4.1% among films, against a bar of 3.5% and 19% for predicting no change", "least_change_taken_as_resolved": "7%"}, "dielectric constant κ": {"bar": "missed, with an error in a change of 37% (45% among films), against a bar of 15% and 90% for predicting no change", "least_change_taken_as_resolved": "57%"}, "Tauc gap": {"bar": "missed, with an error in a change of 23%, against a bar of 9% and 39% for predicting no change", "least_change_taken_as_resolved": "26%"}, "mean bond length": {"bar": "missed, with an error in a change of 2.7% among films, against a bar of 2% and 22% for predicting no change", "least_change_taken_as_resolved": "4%"}, "mean coordination number": {"bar": "missed, with an error in a change of 13% (15% among films), against a bar of 10% and 69% for predicting no change", "least_change_taken_as_resolved": "17%"}}}, "atoms_in_the_cell": {"La": 6, "O": 66, "Ta": 14, "Ti": 11}, "density_g_per_cm3": 6.674, "youngs_modulus_gpa": 112.891, "mean_coordination": 6.387, "mean_bond_length_angstrom": 2.119, "formation_energy_ev_per_atom": -3.304, "static_dielectric_constant": 24.844, "refractive_index": 2.22, "tauc_gap_ev": 4.249, "bulk_modulus_gpa": 93.51, "shear_modulus_gpa": 43.46, "electronic_dielectric_constant": 4.712, "hse06_gap_between_levels_at_gamma_ev": 4.211, "failures": [], "structure_from_the_learned_potential": {"cubic_cell_side_angstrom": 10.75, "positions_angstrom": {"La": [[7.37, 1.142, 9.382], [6.551, 9.571, 5.242], [3.924, 2.152, 4.169], [4.728, 9.694, 2.075], [8.989, 9.336, 1.375], [7.671, 5.064, 10.513]], "O": [[9.694, 7.161, 9.165], [3.456, 6.852, 2.145], [1.118, 2.399, 0.886], [5.483, 5.848, 3.677], [1.624, 7.787, 0.133], [1.956, 0.805, 7.418], [8.663, 9.031, 6.786], [7.805, 2.414, 3.749], [3.716, 2.557, 6.555], [4.745, 8.278, 4.464], [3.642, 4.865, 0.296], [1.591, 2.643, 5.418], [1.703, 6.328, 7.81], [1.611, 7.757, 4.101], [3.767, 9.5, 8.156], [0.47, 0.53, 2.926], [0.537, 4.116, 7.092], [4.676, 0.008, 6.062], [5.891, 2.697, 5.611], [6.872, 8.587, 2.65], [3.372, 1.083, 2.06], [7.666, 7.187, 4.752], [8.87, 10.502, 4.206], [5.818, 0.631, 3.351], [8.139, 6.239, 7.209], [1.114, 9.411, 8.673], [7.7, 0.714, 6.393], [8.858, 4.194, 5.715], [2.418, 8.397, 6.364], [6.165, 5.766, 1.401], [9.555, 4.366, 9.103], [8.65, 9.607, 9.805], [6.588, 9.668, 8.331], [5.259, 1.923, 8.736], [5.38, 3.227, 2.325], [5.804, 4.832, 8.833], [1.255, 2.386, 9.054], [9.685, 4.146, 0.996], [0.171, 10.582, 0.233], [10.504, 3.131, 3.39], [10.733, 8.6, 2.582], [4.577, 9.064, 10.487], [5.584, 5.11, 6.27], [3.335, 4.113, 8.257], [3.643, 7.157, 9.234], [9.987, 0.425, 7.854], [0.189, 5.37, 4.637], [5.451, 7.576, 6.936], [10.41, 6.761, 6.509], [8.643, 5.438, 3.417], [9.779, 1.812, 9.937], [2.49, 0.052, 10.34], [8.436, 6.944, 1.329], [1.082, 5.056, 9.804], [3.093, 5.842, 5.44], [6.263, 0.425, 0.776], [2.577, 10.564, 4.563], [3.14, 4.159, 3.166], [8.626, 1.041, 1.794], [2.282, 9.472, 2.122], [6.8, 7.291, 9.221], [7.316, 3.075, 7.662], [0.287, 9.836, 5.52], [0.746, 5.892, 2.012], [9.741, 1.839, 5.47], [7.181, 2.856, 0.376]], "Ta": [[6.686, 1.834, 1.955], [1.717, 0.702, 1.346], [2.601, 8.923, 9.704], [1.695, 7.5, 2.033], [8.3, 8.354, 8.527], [2.975, 10.245, 6.441], [1.571, 6.838, 5.841], [7.202, 6.723, 2.761], [5.209, 3.303, 7.579], [10.666, 5.71, 8.334], [7.714, 2.552, 5.881], [0.562, 0.54, 9.21], [4.342, 4.972, 2.084], [9.459, 1.395, 3.438]], "Ti": [[5.264, 8.574, 8.836], [8.973, 6.027, 5.409], [2.926, 5.458, 9.452], [1.048, 9.638, 3.883], [10.704, 3.289, 10.352], [0.085, 3.591, 5.325], [9.525, 10.621, 6.194], [10.188, 4.802, 2.614], [6.357, 6.063, 7.561], [4.751, 6.647, 5.197], [2.071, 2.8, 7.311]]}}, "structure_relaxed_by_dft": {"cubic_cell_side_angstrom": 10.719, "positions_angstrom": {"La": [[7.352, 1.134, 9.37], [6.542, 9.56, 5.211], [3.916, 2.144, 4.151], [4.714, 9.655, 2.086], [8.944, 9.309, 1.368], [7.667, 5.09, 10.467]], "O": [[9.615, 7.091, 9.174], [3.477, 6.853, 2.163], [1.107, 2.402, 0.894], [5.485, 5.834, 3.681], [1.678, 7.648, 0.079], [1.934, 0.794, 7.404], [8.664, 8.995, 6.751], [7.788, 2.415, 3.723], [3.695, 2.524, 6.541], [4.71, 8.272, 4.419], [3.61, 4.873, 0.302], [1.582, 2.616, 5.406], [1.705, 6.33, 7.815], [1.617, 7.726, 4.082], [3.742, 9.479, 8.136], [0.497, 0.532, 2.923], [0.555, 4.115, 7.073], [4.655, 0.016, 6.037], [5.866, 2.709, 5.598], [6.856, 8.569, 2.643], [3.387, 1.074, 2.036], [7.628, 7.193, 4.744], [8.891, 10.452, 4.187], [5.808, 0.626, 3.362], [8.069, 6.275, 7.187], [1.065, 9.366, 8.666], [7.682, 0.708, 6.352], [8.828, 4.204, 5.723], [2.447, 8.356, 6.336], [6.142, 5.757, 1.386], [9.523, 4.318, 9.065], [8.658, 9.579, 9.764], [6.584, 9.612, 8.286], [5.228, 1.89, 8.718], [5.362, 3.228, 2.324], [5.756, 4.815, 8.816], [1.239, 2.387, 9.026], [9.651, 4.147, 0.994], [0.172, 10.538, 0.256], [10.479, 3.143, 3.382], [0.003, 8.564, 2.544], [4.534, 9.064, 10.471], [5.534, 5.096, 6.253], [3.32, 4.099, 8.247], [3.697, 7.138, 9.174], [9.946, 0.444, 7.816], [0.191, 5.378, 4.629], [5.415, 7.574, 6.887], [10.373, 6.736, 6.529], [8.606, 5.426, 3.426], [9.753, 1.79, 9.93], [2.464, 0.089, 10.256], [8.431, 6.922, 1.328], [1.071, 5.018, 9.797], [3.074, 5.8, 5.425], [6.293, 0.397, 0.78], [2.589, 10.503, 4.509], [3.112, 4.168, 3.171], [8.622, 1.051, 1.79], [2.273, 9.438, 2.049], [6.749, 7.269, 9.214], [7.294, 3.072, 7.655], [0.338, 9.816, 5.537], [0.774, 5.85, 1.998], [9.713, 1.852, 5.446], [7.165, 2.861, 0.381]], "Ta": [[6.68, 1.841, 1.961], [1.725, 0.694, 1.323], [2.583, 8.899, 9.661], [1.701, 7.472, 1.998], [8.258, 8.323, 8.489], [2.955, 10.212, 6.415], [1.561, 6.8, 5.832], [7.178, 6.696, 2.762], [5.184, 3.283, 7.575], [10.632, 5.682, 8.33], [7.691, 2.555, 5.863], [0.536, 0.545, 9.187], [4.325, 4.975, 2.087], [9.473, 1.396, 3.424]], "Ti": [[5.234, 8.547, 8.841], [8.927, 6.035, 5.411], [2.915, 5.466, 9.428], [1.052, 9.588, 3.877], [10.686, 3.284, 10.337], [0.093, 3.585, 5.312], [9.509, 10.578, 6.168], [10.16, 4.811, 2.606], [6.287, 6.052, 7.543], [4.715, 6.657, 5.183], [2.061, 2.785, 7.296]]}}, "run_times": ["melt and quench on the learned potential PET-MAD-S 1.6 (with VASP's single points, to correct its pressure), 6 runs (97 to 104 atoms): 7,030 to 12,068 s each on 4 vCPUs (AMD EPYC, Intel Xeon).", "r²SCAN+rVV10 relaxation in VASP, 6 runs (97 to 104 atoms): 519 to 5,368 s each on 16 vCPUs (AMD EPYC, Intel Xeon).", "r²SCAN response to a field in VASP, 4 runs (97 to 104 atoms): 2,402 to 3,969 s each on 16 vCPUs (AMD EPYC).", "r²SCAN+rVV10 force constants in VASP, 4 runs (97 to 104 atoms): 680 to 1,112 s each on 16 vCPUs (AMD EPYC, Intel Xeon).", "r²SCAN+rVV10 elastic constants in VASP, 6 runs (97 to 104 atoms): 1,180 to 3,458 s each on 16 vCPUs (AMD EPYC).", "HSE06 levels in VASP, 4 runs (97 to 104 atoms): 374 to 431 s each on 16 vCPUs (AMD EPYC).", "r²SCAN optical spectrum in VASP, 4 runs (97 to 104 atoms): 831 to 1,549 s each on 16 vCPUs (AMD EPYC, Intel Xeon)."]}